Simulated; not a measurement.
{"formula": "YSc(AsO4)2", "space_group": "I-4m2", "property": "relaxed structure and formation energy", "method": {"name": "r²SCAN", "program": "dft", "known_error": "On oxides and halides in our tests, it missed measured formation enthalpies by 0.07 eV per atom and volumes by 1% on average. Its competing phases and elements may have used one too. Put on one zero, their energies agreed within 0.13 meV per atom in nine of ten, but about one magnetic run in fifty ended in another state."}, "notes": ["A learned potential took the relaxation's first steps, and DFT finished it. No distortion of lower symmetry was looked for, except any that an order of spins or orbitals brings, so the crystal may be unstable against one.", "The hull is built from a list of measured and predicted phases of these elements, in the same method. Most of those were relaxed by a learned potential and then loosely by DFT, which in a few left the potential's cell as it was.", "In our tests the cohesive energies of 22 transition metals missed by 0.4 eV per atom on average, and a compound carries its elements' errors in proportion.", "A label such as As1 counts that element's sites, in the structure's order.", "Our list of phases has no other structure of this formula, so none was compared.", "The gap in r²SCAN is typically 20 to 30% too narrow, by our tests."], "values": {"formation_energy_eV_per_atom": -2.528, "energy_above_hull_meV_per_atom": 19, "cohesive_energy_eV_per_atom": 5.58, "band_gap_eV": 4.65, "gap_is_direct": true, "least_direct_gap_eV": 4.65, "density_g_per_cm3": 4.62, "volume_Å3_per_atom": 12.34, "magnetic_order": "none", "dimensions_of_bonding": 3, "is_polar": false, "nearest_neighbours_Å": {"As–O": 1.68, "Sc–O": 2.21, "Y–O": 2.26}, "neighbours": {"Y": "8 O (4 at 2.26 and 4 at 2.40 Å)", "Sc": "8 O (4 at 2.21 and 4 at 2.32 Å) [distorted ScO₈ triangular dodecahedron]", "As1": "4 O at 1.69 Å [AsO₄ tetrahedron, angles 100 to 114°]", "As2": "4 O at 1.68 Å [AsO₄ tetrahedron, angles 95 to 117°]", "O1": "1 As at 1.69 Å, 1 Sc at 2.21 Å and 1 Y at 2.40 Å", "O2": "1 As at 1.68 Å, 1 Y at 2.26 Å and 1 Sc at 2.32 Å"}, "shortest_distances_of_other_pairs_Å": {"Y–Sc": 3.79}, "lowest_mixture_of_other_formulas": [{"formula": "ScAsO4", "space_group": "I4_1/amd", "share_of_atoms": 0.5, "formation_energy_eV_per_atom": -2.471, "structure_is_from": "the Materials Project"}, {"formula": "YAsO4", "space_group": "I4_1/amd", "share_of_atoms": 0.5, "formation_energy_eV_per_atom": -2.621, "structure_is_from": "the Materials Project"}], "energy_above_that_mixture_meV_per_atom": 19}, "structure": {"cell": {"a": 6.917, "c": 6.192}, "sites": [["Y", "2a", 0, 0, 0], ["Sc", "2c", 0, 0.5, 0.25], ["As", "2b", 0, 0, 0.5], ["As", "2d", 0, 0.5, 0.75], ["O", "8i", 0.1878, 0, 0.6749], ["O", "8i", 0.3205, 0, 0.0669]], "relaxed_in": "r²SCAN", "before_relaxation": {"source": "a calculated one from the Alexandria database", "space_group": "I-4m2", "cell": {"a": 7.019, "c": 6.262}, "sites": [["Y", "2a", 0, 0, 0], ["Sc", "2c", 0, 0.5, 0.25], ["As", "2b", 0, 0, 0.5], ["As", "2d", 0, 0.5, 0.75], ["O", "8i", 0.1874, 0, 0.6779], ["O", "8i", 0.321, 0, 0.0636]]}}, "notes_on_the_results": {"notes": ["Through its 8 O, Y shares edges with 4 Sc and 2 As, and corners with 4 As. Through its 8 O, Sc shares edges with 4 Y and 2 As, and corners with 4 As. Through its 4 O, As1 shares edges with 2 Y, and corners with 4 Sc. Through its 4 O, As2 shares edges with 2 Sc, and corners with 4 Y.", "The formation energy is relative to hcp Y (ferromagnetic in r²SCAN, unlike the real metal; the moments lower that metal by about 40 meV per Y atom), hcp Sc (ferromagnetic in r²SCAN, unlike the real metal; the moments lower that metal by about 40 meV per Sc atom), black As (not its usual form) and O₂ molecules.", "No moments survive from a start with parallel spins.", "The band gap is direct, at Γ."]}, "run_times": {"relaxation_and_ground_state": ["The learned potential PET-MAD, first guess at the structure, which DFT may not use (12 atoms): 14 s on 4 vCPUs (Intel Xeon).", "r²SCAN single point, 2 runs (12 atoms): 13 s (4×4×4 k-mesh, spin-polarised) and 14 s (256 k-points) on 4 vCPUs (AMD EPYC).", "r²SCAN relaxation (12 atoms, 4×4×4 k-mesh, 5 steps): 14 s on 4 vCPUs (AMD EPYC).", "r²SCAN single point with band energies, 3 runs (12 atoms, 4×4×4 k-mesh): from 9 s (bands at 13 k-points) to 15 s (bands at 60 k-points) on 4 vCPUs (AMD EPYC), summing to 33 s.", "Together these used 5.9 vCPU-minutes."]}}